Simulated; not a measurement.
{"formula": "BeO", "space_group": "P6_3mc", "property": "sound speeds, the Debye temperature, and rough estimates of the thermal conductivity", "method": {"name": "Christoffel's equation for sound, starting from the crystal as relaxed in RPBE", "program": "dft", "run_in": "RPBE", "by_quantity": ["Debye temperature, longitudinal speed of sound, transverse speed of sound: RPBE, from the elastic constants"], "in_general": "The elastic constants, from strained cells in the ground state's own method, give the speeds and the Debye temperature. Cahill's model gives the conductivity of a glass, and Slack's formula a rough one for the crystal, with no scattering calculated and the anharmonicity guessed from Poisson's ratio. In our test on 51 measured crystals, with r²SCAN's elastic constants, Slack's was typically off by a factor of 2.6, either way. The ground state's own program gives the stresses. Our own scripts fit the elastic constants to them, and apply the published formulas."}, "values": {"longitudinal_sound_speed_of_a_polycrystal_in_km/s": 11.72, "shear_sound_speed_of_a_polycrystal_in_km/s": 7.18, "Debye_mean_of_the_sound_speeds_in_km/s": 7.91, "highest_sound_speed_in_any_direction_in_km/s": 12.33, "lowest_sound_speed_in_any_direction_in_km/s": 6.8, "acoustic_impedance_of_a_polycrystal_in_MRayl": 33.9, "Debye_temperature_from_the_elastic_constants_in_K": 1221, "least_lattice_thermal_conductivity_at_300_K_by_Cahill's_model_in_W/(m_K)": 1.93, "lattice_thermal_conductivity_at_300_K_by_Slack's_formula_in_W/(m_K)": 115.8}, "structure": {"cell": {"a": 2.734, "c": 4.439}, "sites": [["Be", "2b", "1/3", "2/3", 0], ["O", "2b", "1/3", "2/3", 0.378]], "relaxed_in": "RPBE", "starting_structure": "a measured one from the Crystallography Open Database"}, "notes_on_the_results": {"notes": ["Sound, from the elastic constants by the DFT code's RPBE: in a polycrystal 11.72 km/s lengthwise and 7.18 in shear, from a bulk modulus of 199 GPa, a shear modulus of 149 GPa and a density of 2.89 g/cm³. Its acoustic impedance is 33.9 MRayl.", "The three waves' speeds in km/s are 11.91, 7.22 and 6.80 along a; 12.33, 6.80 and 6.80 along c. Over all directions they range from 6.80 to 12.33.", "Debye temperature: 1221 K, from a mean speed of 7.91 km/s, which is over the single crystal's directions and weights the slowest waves most.", "Cahill's model gives 1.93 W/(m K) at 300 K for the conductivity that its lattice would have as a glass, which is roughly the least that it could have.", "Slack's formula gives 120 W/(m K) at 300 K, for 4 atoms in the primitive cell and a Grüneisen parameter of 1.29, which is only guessed from Poisson's ratio, 0.20. No scattering of phonons was calculated."]}, "run_times": {"this_calculation": ["RPBE relaxation in a fixed cell for the elastic constants, 4 runs (4 atoms, 847 k-points): from 3 s (3 steps) to 17 s (4 steps) on 4 vCPUs (Intel Xeon), summing to 39 s."]}}